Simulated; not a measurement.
{"formula": "La2Pd2Au", "space_group": "P4/mbm", "property": "Bader charges", "method": {"name": "r²SCAN, with Bader's analysis of the density", "program": "our DFT code", "known_error": "In our tests on over 100 crystals, our DFT code's and VASP's mean charges of an element differed by 0.01 e in the median, and by about 0.3 e at most, in perchlorates, where our DFT code's match a calculation with all the electrons."}, "notes": ["A Bader charge is not an oxidation state: in a salt it's usually smaller, and in an alloy it also counts how the atoms share the space.", "Our own script averages the atoms' charges, and gives any maximum of the density on a bond between two like atoms of a non-metal or metalloid to those atoms.", "Electrons between the atoms, as in an electride, count as an atom's unless the density has a maximum there.", "The values leave out spin–orbit coupling."], "caution": "The crystal's structure or ground state is in some doubt; see the notes after the results.", "values": {"mean_charges_e": {"La": 1.5, "Pd": -1.01, "Au": -0.99}, "mean_basin_volumes_Å3": {"La": 21.6, "Pd": 23.1, "Au": 29.3}}, "structure": {"cell": {"a": 7.776, "c": 3.923}, "sites": [["La", "4g", 0.1793, 0.6793, 0], ["Pd", "4h", 0.3734, 0.8734, 0.5], ["Au", "2b", 0, 0, 0.5]], "relaxed_in": "r²SCAN", "starting_structure": "a calculated one from the Alexandria database"}, "ground_state": {"method": "r²SCAN", "program": "our DFT code", "energy_above_hull_meV_per_atom": 15, "magnetic_order": "none"}, "notes_on_the_results": {"notes": ["The remaining notes are on the crystal's structure and ground state.", "Another structure of this formula, one built by analogy with a form of La₂Ni₂Au, in space group Cmmm, lies 11 meV per atom below the crystal."]}, "run_times": {"this_property": ["Our DFT code, r²SCAN single point with Bader charges (10 atoms, 400 k-points): 67 s on 4 vCPUs (Intel Xeon)."]}}